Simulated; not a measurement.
{"material": "amorphous SiO₂/largely crystalline HfO₂ with an oxide layer of Y", "family": "dipole layers between amorphous silica and largely crystalline hafnia", "design": {"dopant": "Y", "codopant": null, "share": 50}, "added_cations_1e14_per_cm2": {"Y": 7.26}, "method": "Learned potentials made this structure. NEP89 quenched the two films, and PET-MAD relaxed them, and then, with every mass set to 25 u, melted the middle of the stack at 5000 K, held it at 3200 K for 4.5 ps, cooled it to 1400 K in 9 ps and then to 100 K, and relaxed it. r²SCAN at 500 eV (PAW, Γ point, dipole correction) then relaxed it for up to 12 steps, towards 0.12 eV/Å. Atoms tagged 0 stayed where the potentials put them, and those tagged 2 moved as one body. The undoped stacks' and crystalline oxides' values were calculated beforehand in the DFT code, with the same PAW files. A threshold shift is the vacuum step of a blank, which is the same stack with a layer of HfO₂, less this stack's.", "check_against_measurements": "This method missed its check: for six elements, differences between mean shifts were 0.32 V off, where 0.25 was allowed and predicting no change gives 0.44. That supports a large change's direction, and not its size. The other quantities are unchecked. Measured with Y alone, in other stacks: −0.14 V for 0.1 nm of its oxide, and −0.22 V for 0.7 nm (Zheng et al., IEEE Transactions on Electron Devices, 2022).", "limits": "There is no silicon channel, gate metal or fixed charge, and the layer was put at the interface by hand. The potentials have no explicit long-range electrostatics. PET-MAD's energies favour large dipoles more than r²SCAN's do, so it probably exaggerates differences between layers. The slab's free faces can set its gap. The melt's height is fixed by an assumed volume for each oxide, which the added thickness mostly repeats.", "note": "This is one small glass. Its step scatters from glass to glass by 0.6 to 1.2 V, depending on the layer, so only the mean of many is a prediction. A state's shares are as the DFT code divides it among the atoms, and another division would give other shares.", "zero_of_the_shifts": "The blank only adds HfO₂ to HfO₂, which should shift nothing, yet its vacuum step lies 0.26 ± 0.05 V from that of the stack with no layer, for an unknown cause. So the zero of these shifts is unsure by about that much, and those from the blank were mostly more negative than the measured ones.", "threshold_shift_of_all_cells_V": {"mean": -0.468, "standard_error": 0.07, "cells": 128, "mean_from_the_stack_with_no_layer": -0.203}, "r2SCAN": {"vacuum_step_hafnia_less_silica_eV": -1.808, "slab_gap_eV": 4.092, "highest_filled_state_shares": {"O": 0.96, "Si": 0.03, "Hf": 0.0, "Y": 0.01}, "lowest_empty_state_shares": {"O": 0.4, "Si": 0.0, "Hf": 0.59, "Y": 0.01}, "threshold_shift_V": 0.662, "largest_force_left_eV_per_angstrom": 0.067, "dopants": {"Y": {"effective_coordination_number": 5.21, "oxygen_bond_angstrom": 2.239, "share_of_its_oxygens_on_Si": 0.59, "share_of_its_oxygens_on_Hf": 0.62}}, "Si_O_Si_bridges": 37, "oxygens_on_one_Si": 22, "O_O_bonds": 0}, "structure_from_the_learned_potentials": {"cell_angstrom": [10.5, 10.5, 29.0], "elements": "O O O O O O O O O Si O O Si Si O Si Si Si O O O O O O O Si O O O O O Si O O O O O O O O O O Si Si Si O Si O O O Si O O O Si Si O O Si Si Si O Si O Si Si O O Si O Si Si O Hf O O Hf Hf Hf O O Hf Hf O O O O Hf O O O O Hf Hf Hf Hf Hf O O O O Hf Hf O O O Hf O Hf O O O Hf Hf O O Hf O O Hf O Hf O O O Hf Hf O O O O O O Hf O O O O O O O O O O O Y Y Y O O Y O O O O Y O O Y Y Y O O O", "tags": "01101110110101000101001000100111001000011100110111111101000100000100111121112212122111121122111111222112222212221121222222121221111122122212111111111111111111111111", "positions_angstrom": [[2.528, 2.356, 7.811], [2.282, 7.861, 11.141], [9.379, 0.619, 10.474], [9.384, 2.866, 5.538], [2.894, 3.504, 12.108], [9.979, 6.035, 14.973], [0.034, 8.13, 19.654], [5.701, 1.542, 8.196], [3.96, 2.056, 10.155], [2.348, 8.529, 9.666], [9.777, 0.232, 5.808], [0.092, 6.585, 11.767], [1.121, 2.605, 8.585], [6.391, 9.468, 14.602], [4.651, 5.591, 5.268], [5.046, 5.304, 8.422], [5.757, 1.38, 6.583], [10.072, 9.887, 9.762], [10.267, 6.33, 7.624], [4.024, 2.675, 14.856], [6.161, 8.542, 7.926], [0.676, 4.146, 8.428], [1.943, 8.64, 13.876], [8.3, 8.687, 6.256], [2.06, 7.514, 8.409], [2.782, 2.344, 6.192], [9.378, 8.5, 13.371], [6.246, 7.569, 5.483], [6.214, 5.723, 7.391], [9.372, 8.644, 10.651], [1.194, 9.686, 9.662], [10.223, 4.55, 14.281], [2.756, 3.814, 5.504], [6.211, 10.37, 6.109], [6.504, 1.852, 10.641], [10.495, 1.789, 7.743], [9.468, 9.701, 8.262], [2.093, 6.323, 6.099], [4.251, 1.66, 5.97], [3.875, 9.03, 9.354], [1.39, 2.299, 10.148], [6.237, 8.634, 10.531], [6.706, 8.83, 6.429], [8.045, 3.649, 6.124], [2.735, 7.783, 12.711], [9.368, 3.477, 15.173], [3.29, 5.213, 6.087], [9.648, 4.378, 12.733], [2.587, 0.912, 12.139], [4.938, 6.618, 9.411], [2.699, 2.178, 11.157], [5.508, 4.006, 9.276], [1.297, 1.296, 15.236], [8.781, 8.156, 17.798], [1.117, 7.121, 7.138], [8.037, 3.211, 16.039], [1.428, 1.684, 5.543], [7.371, 4.934, 5.296], [9.78, 4.975, 8.39], [9.452, 5.436, 11.522], [6.162, 5.963, 5.785], [6.855, 2.518, 6.148], [9.676, 9.382, 6.692], [8.59, 4.231, 7.564], [10.389, 1.69, 6.112], [5.306, 8.235, 9.273], [3.717, 4.89, 7.617], [0.492, 8.458, 6.446], [1.885, 1.501, 16.676], [9.298, 5.038, 9.969], [5.429, 2.387, 9.589], [9.473, 7.763, 11.994], [3.521, 9.16, 23.732], [3.478, 4.488, 18.096], [5.307, 5.649, 18.03], [7.03, 8.074, 19.763], [1.772, 2.759, 23.302], [1.773, 8.008, 23.299], [6.974, 4.413, 18.392], [7.024, 6.719, 23.668], [3.423, 2.93, 19.582], [3.522, 5.344, 22.201], [5.273, 8.008, 23.3], [5.101, 5.398, 13.628], [8.648, 5.568, 18.173], [2.565, 6.305, 13.381], [3.606, 8.169, 19.931], [0.026, 0.095, 22.201], [0.072, 5.643, 20.038], [1.301, 4.376, 14.537], [0.02, 3.91, 23.725], [5.271, 9.475, 21.912], [1.653, 1.748, 19.671], [5.243, 1.814, 19.579], [1.816, 7.033, 19.594], [0.009, 9.371, 18.039], [5.292, 7.049, 19.604], [5.384, 0.546, 18.003], [0.023, 6.72, 23.668], [3.524, 1.47, 23.674], [1.773, 4.224, 21.91], [3.67, 9.587, 18.367], [5.149, 1.656, 16.098], [8.775, 9.479, 21.908], [1.775, 1.497, 21.72], [8.776, 6.75, 21.714], [8.772, 2.757, 23.294], [0.023, 9.162, 23.726], [8.779, 1.583, 19.575], [7.02, 3.908, 23.721], [5.269, 1.496, 21.714], [7.024, 1.469, 23.665], [8.781, 6.992, 19.589], [3.308, 4.357, 13.815], [5.272, 6.747, 21.716], [7.035, 0.404, 20.056], [5.271, 2.758, 23.295], [8.772, 4.227, 21.907], [8.778, 1.499, 21.712], [0.022, 5.344, 22.2], [1.775, 6.746, 21.716], [7.023, 0.092, 22.199], [7.458, 9.69, 15.802], [3.523, 3.911, 23.727], [10.486, 2.864, 19.608], [7.022, 5.344, 22.199], [3.523, 0.093, 22.205], [8.97, 0.286, 18.101], [7.047, 2.043, 15.59], [3.495, 5.599, 19.898], [1.93, 2.988, 17.444], [6.341, 7.767, 14.694], [1.775, 9.472, 21.908], [8.774, 8.01, 23.296], [7.001, 2.88, 19.696], [3.522, 6.719, 23.671], [0.023, 1.469, 23.671], [5.27, 4.225, 21.905], [3.486, 0.39, 19.948], [7.023, 9.16, 23.725], [1.752, 5.753, 17.938], [2.006, 8.543, 18.072], [6.942, 5.577, 20.077], [1.212, 0.662, 17.938], [4.231, 8.356, 12.754], [8.916, 7.994, 15.428], [7.399, 0.032, 11.123], [6.019, 7.341, 12.444], [8.539, 3.012, 17.62], [7.124, 4.581, 16.198], [1.6, 6.797, 15.392], [6.815, 9.618, 13.051], [5.071, 10.387, 14.923], [3.468, 5.344, 16.001], [0.061, 0.369, 20.136], [2.804, 0.187, 14.057], [0.3, 8.547, 16.201], [8.217, 6.547, 11.892], [5.503, 5.977, 15.668], [7.1, 9.589, 18.126], [10.479, 4.41, 18.139], [3.311, 0.664, 16.7], [5.173, 3.112, 17.717], [5.144, 8.342, 17.872]]}, "structure_after_r2SCAN": {"cell_angstrom": [10.5, 10.5, 29.0], "elements": "O O O O O O O O O Si O O Si Si O Si Si Si O O O O O O O Si O O O O O Si O O O O O O O O O O Si Si Si O Si O O O Si O O O Si Si O O Si Si Si O Si O Si Si O O Si O Si Si O Hf O O Hf Hf Hf O O Hf Hf O O O O Hf O O O O Hf Hf Hf Hf Hf O O O O Hf Hf O O O Hf O Hf O O O Hf Hf O O Hf O O Hf O Hf O O O Hf Hf O O O O O O Hf O O O O O O O O O O O Y Y Y O O Y O O O O Y O O Y Y Y O O O", "tags": "01101110110101000101001000100111001000011100110111111101000100000100111121112212122111121122111111222112222212221121222222121221111122122212111111111111111111111111", "positions_angstrom": [[2.528, 2.356, 7.811], [2.246, 7.942, 11.078], [9.442, 0.613, 10.47], [9.384, 2.866, 5.538], [2.888, 3.48, 11.934], [10.032, 5.966, 14.851], [0.059, 8.172, 19.309], [5.701, 1.542, 8.196], [3.956, 2.031, 10.05], [2.363, 8.585, 9.601], [9.777, 0.232, 5.808], [0.174, 6.515, 11.667], [1.121, 2.605, 8.585], [6.438, 9.432, 14.359], [4.651, 5.591, 5.268], [5.046, 5.304, 8.422], [5.757, 1.38, 6.583], [10.138, 9.909, 9.72], [10.267, 6.33, 7.624], [4.074, 2.644, 14.559], [6.161, 8.542, 7.926], [0.676, 4.146, 8.428], [2.095, 8.613, 13.808], [8.3, 8.687, 6.256], [2.06, 7.514, 8.409], [2.782, 2.344, 6.192], [9.599, 8.526, 13.242], [6.246, 7.569, 5.483], [6.214, 5.723, 7.391], [9.512, 8.598, 10.537], [1.256, 9.776, 9.549], [10.297, 4.5, 14.141], [2.756, 3.814, 5.504], [6.211, 10.37, 6.109], [6.501, 1.904, 10.642], [10.495, 1.789, 7.743], [9.468, 9.701, 8.262], [2.093, 6.323, 6.099], [4.251, 1.66, 5.97], [3.895, 9.055, 9.301], [1.348, 2.261, 10.128], [6.29, 8.628, 10.449], [6.706, 8.83, 6.429], [8.045, 3.649, 6.124], [2.819, 7.776, 12.592], [9.499, 3.407, 15.062], [3.29, 5.213, 6.087], [9.641, 4.325, 12.636], [2.627, 0.829, 11.963], [4.942, 6.623, 9.422], [2.701, 2.13, 11.045], [5.512, 4.025, 9.291], [1.286, 1.339, 14.892], [8.791, 8.184, 17.493], [1.117, 7.121, 7.138], [8.068, 3.144, 15.756], [1.428, 1.684, 5.543], [7.371, 4.934, 5.296], [9.78, 4.975, 8.39], [9.483, 5.423, 11.466], [6.162, 5.963, 5.785], [6.855, 2.518, 6.148], [9.676, 9.382, 6.692], [8.59, 4.231, 7.564], [10.389, 1.69, 6.112], [5.304, 8.241, 9.244], [3.717, 4.89, 7.617], [0.492, 8.458, 6.446], [1.879, 1.545, 16.325], [9.248, 5.024, 9.936], [5.434, 2.402, 9.568], [9.612, 7.756, 11.889], [3.522, 9.208, 23.341], [3.496, 4.51, 17.732], [5.335, 5.655, 17.681], [7.032, 8.1, 19.418], [1.772, 2.808, 22.911], [1.773, 8.056, 22.908], [6.978, 4.42, 18.063], [7.024, 6.767, 23.277], [3.433, 2.962, 19.221], [3.522, 5.392, 21.81], [5.273, 8.056, 22.909], [5.156, 5.365, 13.34], [8.642, 5.584, 17.791], [2.612, 6.29, 13.211], [3.617, 8.212, 19.569], [0.026, 0.143, 21.81], [0.083, 5.679, 19.631], [1.37, 4.341, 14.343], [0.02, 3.958, 23.334], [5.271, 9.523, 21.521], [1.652, 1.801, 19.286], [5.244, 1.842, 19.215], [1.82, 7.072, 19.21], [0.014, 9.418, 17.704], [5.305, 7.082, 19.226], [5.383, 0.552, 17.653], [0.023, 6.769, 23.277], [3.524, 1.518, 23.283], [1.773, 4.272, 21.519], [3.688, 9.605, 18.01], [5.203, 1.643, 15.783], [8.775, 9.527, 21.517], [1.775, 1.545, 21.329], [8.776, 6.798, 21.323], [8.772, 2.806, 22.904], [0.024, 9.21, 23.335], [8.782, 1.632, 19.19], [7.02, 3.956, 23.33], [5.269, 1.544, 21.323], [7.024, 1.517, 23.274], [8.795, 7.011, 19.212], [3.352, 4.349, 13.598], [5.272, 6.795, 21.325], [7.038, 0.448, 19.675], [5.271, 2.806, 22.904], [8.772, 4.275, 21.516], [8.778, 1.547, 21.321], [0.022, 5.392, 21.809], [1.775, 6.794, 21.326], [7.023, 0.14, 21.808], [7.502, 9.668, 15.546], [3.523, 3.959, 23.336], [10.493, 2.912, 19.201], [7.022, 5.392, 21.809], [3.523, 0.141, 21.814], [8.974, 0.318, 17.741], [7.109, 1.981, 15.252], [3.49, 5.642, 19.515], [1.946, 3.019, 17.099], [6.412, 7.732, 14.446], [1.776, 9.52, 21.517], [8.774, 8.059, 22.905], [6.975, 2.93, 19.397], [3.522, 6.767, 23.281], [0.023, 1.517, 23.28], [5.27, 4.273, 21.514], [3.484, 0.424, 19.574], [7.023, 9.208, 23.334], [1.756, 5.798, 17.533], [2.034, 8.561, 17.682], [6.96, 5.619, 19.706], [1.199, 0.703, 17.57], [4.325, 8.298, 12.564], [8.918, 7.934, 15.183], [7.431, 0.071, 10.983], [6.074, 7.228, 12.204], [8.489, 2.975, 17.358], [7.167, 4.519, 15.848], [1.65, 6.82, 15.232], [6.928, 9.596, 12.848], [5.111, 10.333, 14.684], [3.546, 5.285, 15.71], [0.069, 0.417, 19.752], [2.85, 0.175, 13.882], [0.291, 8.548, 15.92], [8.312, 6.581, 11.863], [5.571, 5.946, 15.36], [7.109, 9.609, 17.796], [10.476, 4.441, 17.707], [3.304, 0.697, 16.35], [5.203, 3.119, 17.372], [5.152, 8.35, 17.504]]}, "run_times": ["melt and quench of 2 cells with the learned potential PET-MAD, 64 runs (164 atoms): 2,638 to 8,267 s each on 4 vCPUs (AMD EPYC, Intel Xeon).", "r²SCAN relaxation, 128 runs (164 atoms): 107 to 719 s each on 16 vCPUs (AMD EPYC, Intel Xeon).", "HSE06 single point, 4 runs (164 atoms): 399 to 619 s each on 16 vCPUs (AMD EPYC, Intel Xeon)."]}